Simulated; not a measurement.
{"formula": "PuClF2", "space_group": "Cmcm", "property": "magnetic ground state among collinear orders", "method": {"name": "r²SCAN", "program": "dft", "known_error": "On compounds of Ce, Yb and the actinides in our tests, it told rightly whether a magnet has a net moment or is an antiferromagnet in 29 of 41, and gave moments to 30 of 43 that have no magnetic order."}, "notes": ["The moments are spins alone, and a site's is that within a sphere whose radius is about 0.4 of its atom's shortest bond.", "The values with spin–orbit coupling rest on a further run, with no atom moved and the spins started along c. All the others leave it out. A small change in an actinide's spin doesn't show that the coupling matters little.", "A partly filled 5f shell has several states in r²SCAN, and a calculation can end in one that is up to 0.1 eV per atom above the lowest, with another gap and another ranking of the magnetic orders.", "The moments on plutonium are the spins alone, without the orbital moment, which opposes the spin and is usually as large or larger. The real moments on plutonium, and their order, may be quite different, or they may vanish. With five 5f electrons plutonium's real moment is about 1 μB at most, and with six it is zero, so a larger spin here doesn't mean a larger real moment.", "r²SCAN puts the filled 5f levels of plutonium too high and the empty ones too low, so the real gap may be much wider than r²SCAN's, as it was by 1.5 to 2 eV in our tests of three dioxides."], "caution": "Some of these results are doubtful; see the notes after them.", "structure": {"cell": {"a": 3.938, "b": 10.127, "c": 7.117}, "sites": [["Pu", "4c", 0, 0.2288, 0.25], ["Cl", "4c", 0, 0.9502, 0.25], ["F", "8f", 0, 0.3182, 0.5673]], "relaxed_in": "r²SCAN", "starting_structure": "a calculated one, made by putting other elements into a structure from the Materials Project or the Crystallography Open Database and relaxing it with the learned potential PET-OMat"}, "values": {"magnetic_order": "ferromagnetic", "kind_of_order_is_decided_in_this_method": false, "net_moment_μB_per_formula_unit": 5.0, "magnetisation_T": 0.82, "site_moments_μB": {"Pu": 4.5}, "with_spin_orbit": {"sizes_of_spin_moments_μB": {"Pu": 4.35}, "net_spin_moment_μB_per_formula_unit": 4.86}, "without_it_on_the_same_k_points": {"sizes_of_spin_moments_μB": {"Pu": 4.5}, "net_spin_moment_μB_per_formula_unit": 5.0}, "list_of_orders": [{"order": "parallel spins", "energy_meV_per_magnetic_atom": 0}, {"order": "spins opposed in none of the Pu–Pu pairs at 3.96 Å, half at 4.06 Å, none at 5.42 Å and half at 5.76 Å", "energy_meV_per_magnetic_atom": 0.5}, {"order": "spins opposed in none of the Pu–Pu pairs at 3.96 Å, all at 4.06 Å, none at 5.42 Å and all at 5.76 Å", "energy_meV_per_magnetic_atom": 1.0}, {"order": "spins opposed in all of the Pu–Pu pairs at 3.96 Å, half at 4.06 Å, half at 5.42 Å and none at 5.76 Å", "energy_meV_per_magnetic_atom": 1.8}]}, "ground_state": {"method": "r²SCAN", "program": "dft", "energy_above_hull_meV_per_atom": 5}, "notes_on_the_results": {"notes": ["By their coarse meshes of k-points, the list's energies can be several meV off.", "The magnetic order is undecided, since the lowest states are too close to rank with confidence. One of them has opposed spins and no net moment, and the values are for another.", "This is the lowest state found from 11 collinear starts. The list's distances and energies, per Pu, are from rougher runs with fewer k-points, on the structure to which parallel spins first relaxed. With the two compared states relaxed and with the full k-points, the best other state (spins opposed in none of the pairs at 3.96 Å, all at 4.06 Å, none at 5.42 Å and all at 5.76 Å) lies 0.8 meV per Pu higher. In the rougher runs, an opposed order at +2.5 meV per Pu has a gap in r²SCAN that is 0.30 eV wider than parallel spins'. The list leaves out further states, from +2.5 up.", "Parallel spins gain 17.3 meV per Pu by a distortion that changes the crystal's symmetry, to which an opposed order led, and the comparison allows for that. Much of that gain may come from another filling of the f orbitals, and not from the atoms' moves.", "A distortion to a lower symmetry shifts atoms by up to 0.07 Å, which is averaged out in the structure that is given."]}}